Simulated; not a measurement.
{"title": "HCl turning OH into H₂O, on hydroxylated tetragonal SrTiO₃(001), SrO-ended, with 3.3 OH that bridge two Sr and 3.3 lattice OH per nm², with its Cl going to Ti", "sort": "an anion's removal by an acid", "process": "chemical etching, by neutral molecules or atoms in a vacuum, with no ions, light or solvent", "equation": "*Ti + *OH + HCl(g) → *Ti–Cl + H₂O(g)", "notation": "A star marks an atom that is bound to the rest of the solid, a dot a dangling bond, and (g) one molecule or atom in the gas.", "surface": "hydroxylated tetragonal SrTiO₃(001), SrO-ended, with 3.3 OH that bridge two Sr and 3.3 lattice OH per nm².", "molecules": ["HCl, hydrogen chloride"], "series": [{"series": "A molecule parts over two of the surface's atoms (the proton's relay: none; the surface: hydroxylated tetragonal SrTiO₃(001), SrO-ended, with 3.3 OH that bridge two Sr and 3.3 lattice OH per nm²; the atoms to which its halves are drawn: Ti and OH)", "what_changes": "the etchant", "here": "HCl"}, {"series": "A molecule parts over two of the surface's atoms (the etchant: HCl; the surface: hydroxylated tetragonal SrTiO₃(001), SrO-ended, with 3.3 OH that bridge two Sr and 3.3 lattice OH per nm²; the atoms to which its halves are drawn: Ti and OH)", "what_changes": "the proton's relay", "here": "none"}, {"series": "A molecule parts over two of the surface's atoms (the etchant: HCl; the proton's relay: none; the atoms to which its halves are drawn: a cation and OH)", "what_changes": "the surface and its site", "here": "hydroxylated tetragonal SrTiO₃(001), SrO-ended, with 3.3 OH that bridge two Sr and 3.3 lattice OH per nm²; Ti and OH"}], "method": {"slab": "The slab was cut from the bulk crystal, with 5 planes, of which the lowest 2 are held. Water was split on it, at places that were sought with the learned potential PET-MAD and ranked in r²SCAN+rVV10. Its back has the same ending, which is held too. For this record DFT relaxed all but the 52 held atoms of the slab's 120 (Sr₂₄Ti₁₆H₁₆O₆₄), in a periodic cell of 11.00 by 11.00 Å at 90° (1.21 nm²) that is 27.5 Å high.", "dft": "Plane-wave PAW DFT, with a cutoff of 540 eV (around which the plane waves fade out), a 2×2 mesh of k-points shifted from Γ by 0.5 and 0.5 of a step, Gaussian smearing of 0.01 eV and a dipole correction. Each gas is one molecule in a box, at the same cutoff. Structures were converged on r²SCAN+rVV10's own forces, to 0.03 eV/Å unless a doubt says otherwise, by our optimiser, in which a learned potential only chooses the next point. Each energy is then a single point with a search for lower electronic states, magnetic ones included. The values in HSE06-D3(BJ), rev-vdW-DF2, RPBE and ωB97M-V are such single points on r²SCAN+rVV10's structures, and not those methods' own minima or saddles. RPBE has no dispersion term, so can put a state that dispersion binds, as it does a large adsorbed molecule, far too high.", "search": "Paths were searched with the potential PET-MAD (PET-MAD-S 1.6, learned from r²SCAN without spin), with D3(BJ) added. From 2 choices of reacting atoms it relaxed 240 poses with the bonds half made, tried to climb from 2 of them to saddles, and drove the bonds from 30 other starts, and found 5 paths, repeats included. The choices were of these sorts: over two atoms that aren't bonded; over two bonded atoms. One of the lowest paths was then tried in DFT. A lower path, or another reaction altogether, may exist. Any barrier between the gas and the path's start wasn't searched for in DFT. Beside those counts, a second search from 22 new starts, with another learned potential, offered DFT no further path. The lowest product was also sought by a second search, from new starts.", "warnings": "The optimiser's points go through the program's interface for dynamics, which can warn of a trajectory's energy whenever the search jumps to an unrelated structure. A real change of electronic state at a given structure shows against its single point, and is then listed as a doubt."}, "known_errors": ["This sort of step hasn't been checked against measurements. Where 17 saddles from the same search were set against experiments, mostly for small molecules on silicon and metals, r²SCAN+rVV10's energy from the gas was off by 0.38 eV on average (70% of their mean size), and too low in 16.", "In a random 44 steps with a whole barrier, a harder search from another seed moved that by a mean 0.04 eV (3%), and lowered no highest saddle by over 0.05 eV, but in two it found only a barrier 0.3 or 0.5 eV (5 or 48%) higher. Of eight with a partial or stray path, it lowered one by 1.05 eV (75% of those barriers' mean). Of 11 with no barrier, it gave a saddle in one. ", "Energies are electronic ones, extrapolated to no smearing, with no zero-point, thermal or entropy terms and no spin–orbit coupling. They hold for this slab and coverage, and the slab's size wasn't varied for this case."], "doubts": ["Some of these results are doubtful; see the notes after them."], "reacting_bonds": {"mechanism_searched": "The molecule's Cl goes to Ti. Its H goes to OH, which leaves as H₂O.", "site_and_mechanism": "over two atoms that aren't bonded", "bonds_to_form": ["Ti73–Cl121", "O116–H122"], "bonds_to_break": ["Cl121–H122"], "bonds_free_to_break_or_stay": ["O116–Sr100", "O116–Sr104"]}, "outcome": "No saddle was found, and the barrier is unknown. A rough scan of the bonds' lengths rose 1.59 eV above both the path's start and the products apart.", "values": [{"quantity": "barrier", "definition": "No saddle was found, in r²SCAN+rVV10. The other methods didn't test that.", "eV": null}, {"quantity": "reaction energy", "definition": "The energy of the products apart less that of the reactants apart. It's negative where the step releases energy. The surface after was relaxed from this path's end, and may not be in its lowest form.", "eV": null, "withheld_because": ["The surface after the step isn't the equation's product, since Ti73–Cl121 parted again as it relaxed."]}, {"quantity": "reaction energy to the lowest product found", "definition": "The same equation's energy, to the lowest product of a separate search over sites and conformers, which a learned potential proposed and DFT relaxed. No path to that product was calculated. This case's series take this value. Its route or site: over two bonded atoms. In it Ti73 is bonded to O59, O71, O81, O84, O89 and Cl121; Sr98 is bonded to O92, O114, O94, O77, O96, O84, Cl121 and O71; Sr101 is bonded to O91, O113, O94, O79, O93, O81, Cl121 and O71; Cl121 is bonded to Sr98, Sr101, Ti73, Sr104 and Sr100. The path's own product lies 0.88 eV lower in r²SCAN+rVV10, but is clearly another equation's.", "eV": {"r²SCAN+rVV10": -0.1, "HSE06-D3(BJ)": -0.21, "rev-vdW-DF2": -0.08, "RPBE": -0.18, "ωB97M-V": -0.15}, "agreement": "The slab's 4 methods with dispersion agree on the sign, and span 0.13 eV. RPBE, without dispersion, has the same sign as r²SCAN+rVV10."}], "states": {"about": "All of these are r²SCAN+rVV10's, unless a key names another method. An atom's number is its place in the cell, and a bonded neighbour is any atom within about 1.3 times the sum of the covalent radii, which at a saddle can be a mere contact. Energies count from the surface before the step, with any arriving gas far away. Stiff vibrations are the harmonic ones above 1300 cm⁻¹, of the atoms around the reacting bonds alone. A slab's gap and edges are those of the whole thin slab at its k-points, surface states and underside included, so they aren't the material's own. Those points omit Γ, so they can overstate even the slab's gap, and serve only to compare states. Where a molecule has no bound empty level, its LUMO is a state of its box. The dipole is the whole cell's, and is positive where its positive end is on top.", "in_order": [{"state": "the surface before the step", "is": "a minimum", "lengths_Å": {"O116–Sr100": 2.54, "O116–Sr104": 2.54}, "stiff_vibrations_per_cm": [2795, 3871], "bonded_neighbours_Å": {"Ti73": "O71 1.92, O59 1.93, O89 1.94, O84 1.94, O81 1.95, O106 2.09", "Sr100": "8 O at 2.54 to 2.93", "Sr104": "8 O at 2.54 to 2.93", "O116": "H120 0.96, Sr100 2.54, Sr104 2.54"}, "bader_charges_e": {"Ti73": 2.34, "Sr100": 1.63, "Sr104": 1.63, "O116": -1.33}, "gap_eV": {"r²SCAN+rVV10": 2.67, "HSE06-D3(BJ)": 3.81}, "band_edges_from_the_vacuum_eV": {"r²SCAN+rVV10": {"highest_filled": -4.85, "lowest_empty": -2.18}, "HSE06-D3(BJ)": {"highest_filled": -5.55, "lowest_empty": -1.74}}, "dipole_e_Å": 0.0}, {"state": "the arriving gas", "is": "a molecule of HCl", "lengths_Å": {"Cl121–H122": 1.28}, "stiff_vibrations_per_cm": [2974], "bonded_neighbours_Å": {"Cl121": "H122 1.28", "H122": "Cl121 1.28"}, "bader_charges_e": {"Cl121": -0.29, "H122": 0.29}, "homo_lumo_gap_eV": {"r²SCAN+rVV10": 7.77, "HSE06-D3(BJ)": 8.29}}, {"state": "the path's start", "is": "a minimum", "energy_eV": -2.01, "lengths_Å": {"Ti73–Cl121": 4.63, "O116–H122": 0.97, "Cl121–H122": 2.32, "O116–Sr100": 3.61, "O116–Sr104": 2.54}, "stiff_vibrations_per_cm": [1650, 2941, 3409, 3627], "bonded_neighbours_Å": {"Ti73": "O59 1.91, O81 1.92, O71 1.92, O89 1.93, O84 1.97, O106 2.12", "Sr100": "O96 2.50, O107 2.53, O89 2.60, O81 2.64, O80 2.67, O70 2.75, O95 2.83, Cl121 2.92", "Sr104": "9 O at 2.49 to 2.99", "O116": "H122 0.97, H120 1.01, Sr104 2.54", "Cl121": "Sr100 2.92, Sr101 3.41", "H122": "O116 0.97"}, "bader_charges_e": {"Ti73": 2.34, "Sr100": 1.61, "Sr104": 1.63, "O116": -1.28, "Cl121": -0.8, "H122": 0.6, "sum over the atoms from the gas": -0.2}, "gap_eV": {"r²SCAN+rVV10": 2.69, "HSE06-D3(BJ)": 3.83}, "dipole_e_Å": -0.65, "other_bonds_since_the_reactants": "Sr100–Cl121 and Sr101–Cl121 formed"}, {"state": "the path's end", "is": "no minimum, but the point to which the atoms were dragged", "energy_eV": 0.61, "lengths_Å": {"Ti73–Cl121": 2.85, "O116–H122": 0.96, "Cl121–H122": 2.77, "O116–Sr100": 3.75, "O116–Sr104": 2.68}, "other_bonds_since_the_reactants": "Sr100–Cl121, Sr101–Cl121 and Sr104–O106 formed, and O59–Ti73, O84–Sr98 and Sr101–O106 parted"}, {"state": "the surface after the step", "is": "a minimum", "lengths_Å": {"Ti73–Cl121": 4.52}, "stiff_vibrations_per_cm": [3335], "bonded_neighbours_Å": {"Ti73": "O81 1.90, O71 1.91, O59 1.92, O89 1.93, O84 1.99, O106 2.11", "Sr100": "O96 2.51, O107 2.54, O89 2.62, O81 2.65, O80 2.71, O70 2.75, O95 2.82, Cl121 2.94", "Sr104": "8 O at 2.50 to 2.83", "Cl121": "Sr100 2.94, Sr101 3.21"}, "bader_charges_e": {"Ti73": 2.33, "Sr100": 1.62, "Sr104": 1.63, "Cl121": -0.81}, "gap_eV": {"r²SCAN+rVV10": 2.69, "HSE06-D3(BJ)": 3.83}, "band_edges_from_the_vacuum_eV": {"r²SCAN+rVV10": {"highest_filled": -5.64, "lowest_empty": -2.95}, "HSE06-D3(BJ)": {"highest_filled": -6.35, "lowest_empty": -2.51}}, "dipole_e_Å": -0.53, "other_bonds_since_the_reactants": "Sr100–Cl121 and Sr101–Cl121 formed, and Sr101–O106 parted"}, {"state": "the leaving gas", "is": "a molecule of H₂O", "lengths_Å": {"O116–H122": 0.96}, "stiff_vibrations_per_cm": [1643, 3812, 3913], "bonded_neighbours_Å": {"O116": "H122 0.96, H120 0.96", "H122": "O116 0.96"}, "bader_charges_e": {"O116": -1.13, "H122": 0.57}, "homo_lumo_gap_eV": {"r²SCAN+rVV10": 7.22, "HSE06-D3(BJ)": 7.97}}]}, "structures": {"about": "Positions in Å of the reacting groups and the atoms that hold them, with the vacuum along +z. The minima and saddles are r²SCAN+rVV10's. The slab is periodic in its plane, so two bonded atoms may be printed a cell apart.", "the path's start": "O59 2.63 8.43 12.44; O71 4.09 6.88 14.17; Ti73 2.76 8.26 14.34; O81 4.13 9.59 14.56; O84 1.35 6.88 14.36; O89 1.41 9.63 14.60; Sr100 2.78 11.13 16.23; Sr101 5.56 8.27 16.39; Sr104 -0.03 8.20 16.21; O106 2.70 7.87 16.42; O116 0.30 9.56 18.33; H120 0.22 10.35 17.72; Cl121 3.49 9.71 18.68; H122 1.17 9.63 18.77", "the surface after the step": "O59 2.65 8.43 12.43; O71 4.06 6.85 14.17; Ti73 2.77 8.26 14.34; O81 4.15 9.55 14.60; O84 1.31 6.91 14.31; O89 1.44 9.65 14.53; Sr100 2.78 11.10 16.25; Sr101 5.64 8.30 16.43; Sr104 -0.02 8.29 16.16; O106 2.56 7.86 16.40; Cl121 3.62 9.54 18.59"}, "notes_on_the_results": {"doubts": ["This slab is the plain cut of the crystal's low-temperature form, and leaves out any reconstruction of the real face. Its octahedra have turned to tilt mainly about an axis in the plane, unlike the bare slab's. Its indices are the cubic cell's.", "The path's start is a minimum at -2.01 eV in r²SCAN+rVV10, in which Cl121–H122 parted already. No saddle was located for that, and the path covers only the way on from there.", "One of the potential's lowest adsorbed complexes reacted as DFT relaxed it, by this step or another, so there may be a way with no barrier."]}, "run_times": ["search for the step's paths with the learned potential PET-MAD and D3(BJ), 2 runs (122 atoms): 4,112 to 6,857 s each on 16 vCPUs (AMD EPYC).", "starts for a second search with the learned potential PET-MAD and D3(BJ), 2 runs (122 atoms): 421 to 619 s each on 8 vCPUs (AMD EPYC, Intel Xeon).", "searches for saddles and their ends with a learned potential, and not DFT, 2 runs (122 atoms): 218 to 279 s each on one shared H100.", "r²SCAN+rVV10 relaxation, with the learned potential PET-MAD choosing the steps, 7 runs (119 to 122 atoms): 119 to 1,067 s each on 16 vCPUs (AMD EPYC, AMD EPYC 9755, Intel Xeon, Intel Xeon 6975P-C).", "r²SCAN+rVV10 single point, with a search for lower electronic states, 9 runs (119 to 122 atoms): 204 to 785 s each on 16 vCPUs (AMD EPYC, AMD EPYC 9755, Intel Xeon, Intel Xeon 6975P-C).", "r²SCAN+rVV10 relaxation of a molecule in the DFT code, with the learned potential PET-MAD choosing the steps, 3 runs (2 to 3 atoms): 11 to 51 s each on 8 vCPUs (AMD EPYC, Intel Xeon).", "r²SCAN+rVV10 single point of a molecule in the DFT code, with a search for lower electronic states, 3 runs (2 to 3 atoms): 15 to 120 s each on 8 vCPUs (AMD EPYC, Intel Xeon).", "r²SCAN+rVV10 search for saddles and their ends in the DFT code, with the learned potential PET-MAD choosing the steps, 2 runs (122 atoms): 1,777 to 14,090 s each on 16 vCPUs (AMD EPYC 9755, Intel Xeon).", "search for the lowest product with the learned potential PET-MAD and D3(BJ) (122 atoms): 404 s on 16 vCPUs (Intel Xeon).", "first guesses at the step's saddles with the learned potential PET-MAD and D3(BJ) (122 atoms): 421 s on 16 vCPUs (AMD EPYC).", "relaxations with a learned potential, and not DFT (119 atoms): 31 s on one shared H100.", "checks of the proposed structures with the learned potential PET-MAD and D3(BJ) (122 atoms): 50 s on 8 vCPUs (Intel Xeon).", "relaxations with the learned potential PET-MAD and D3(BJ) (119 atoms): 63 s on 8 vCPUs (Intel Xeon).", "rev-vdW-DF2 single point of a molecule in the DFT code, with a search for lower electronic states, 3 runs (2 to 3 atoms): 12 to 33 s each on 8 vCPUs (AMD EPYC, Intel Xeon).", "RPBE single point of a molecule in the DFT code, with a search for lower electronic states, 3 runs (2 to 3 atoms): 6 to 20 s each on 8 vCPUs (AMD EPYC, Intel Xeon).", "HSE06-D3(BJ) single point of a molecule in the DFT code, with a search for lower electronic states, 3 runs (2 to 3 atoms): 14 to 33 s each on 8 vCPUs (AMD EPYC, Intel Xeon).", "ωB97M-V single point of a molecule in the DFT code, with a search for lower electronic states, 3 runs (2 to 3 atoms): 33 to 80 s each on 8 vCPUs (AMD EPYC, AMD EPYC 9755, Intel Xeon).", "rev-vdW-DF2 single point, with a search for lower electronic states, 2 runs (119 to 120 atoms): 189 to 197 s each on 16 vCPUs (Intel Xeon).", "RPBE single point, with a search for lower electronic states, 2 runs (119 to 120 atoms): 274 to 315 s each on 16 vCPUs (Intel Xeon).", "HSE06-D3(BJ) single point, with a search for lower electronic states (120 atoms): 4,086 s on 16 vCPUs (Intel Xeon).", "a run of the DFT code that needed more memory (120 atoms): 2,756 s on 16 vCPUs (Intel Xeon).", "ωB97M-V single point, with a search for lower electronic states (120 atoms): 3,235 s on 32 vCPUs (AMD EPYC).", "HSE06-D3(BJ) single point, with a search for lower electronic states (119 atoms): 33 s on one H100.", "ωB97M-V single point, with a search for lower electronic states (119 atoms): 97 s on one H100.", "r²SCAN+rVV10 force constants by finite differences in the DFT code, 5 runs (119 to 122 atoms): 962 to 2,568 s each on 16 vCPUs (AMD EPYC, Intel Xeon).", "r²SCAN+rVV10 force constants by finite differences in the DFT code, 3 runs (2 to 3 atoms): 27 to 90 s each on 8 vCPUs (AMD EPYC, AMD EPYC 9755, Intel Xeon).", "rev-vdW-DF2 single points on 2 structures in the DFT code, with a search for lower electronic states (122 atoms): 858 s on 16 vCPUs (Intel Xeon).", "RPBE single points on 2 structures in the DFT code, with a search for lower electronic states (122 atoms): 187 s on 16 vCPUs (AMD EPYC).", "HSE06-D3(BJ) single points on 2 structures in the DFT code, with a search for lower electronic states (122 atoms): 61 s on one H100.", "ωB97M-V single points on 2 structures in the DFT code, with a search for lower electronic states (122 atoms): 207 s on one H100."]}